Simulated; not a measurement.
{"formula": "Sr2AgSn3", "space_group": "Cm", "property": "Mössbauer parameters", "of": {"nucleus": "119Sn"}, "method": {"name": "r²SCAN", "program": "dft", "known_error": "In our tests its isomer shifts missed 27 measured ones by 0.12 mm/s on average, and its splittings were typically a quarter off, and too large for tin(II)."}, "notes": ["The parameters are for atoms at rest. Velocities are for the γ ray of 23.87 keV. The splitting has the sign of eQVzz, for the excited level's tabulated quadrupole moment Q of −132 mb (Stone, IAEA, INDC(NDS)-0833, 2021). A site's number counts its element's sites in the structure's order.", "The isomer shift is against CaSnO₃ or SnO₂, from the density at the nucleus by a straight line that is fitted to the measured shifts of 27 sites. How well it ranks similar crystals hasn't been tested.", "Spin–orbit coupling is left out, which can move the gradients at and beside Sn. In our tests it moved some heavy elements' by next to nothing, and Bi's in Bi₂Se₃ by over half.", "Where the asymmetry is near 1, the signs and Vzz's axis say little."], "values": {"sites": {"Sn1": {"isomer_shift_mm_per_s": 2.22, "quadrupole_splitting_mm_per_s": 1.37, "Vzz_1e21_V_per_m2": -16.0, "asymmetry": 0.45, "Vzz_axis": "at 17° to its shortest bond (to Ag)"}, "Sn2": {"isomer_shift_mm_per_s": 2.18, "quadrupole_splitting_mm_per_s": 0.8, "Vzz_1e21_V_per_m2": -8.97, "asymmetry": 0.68, "Vzz_axis": "at 25° to its shortest bond (to Ag)"}, "Sn3": {"isomer_shift_mm_per_s": 2.07, "quadrupole_splitting_mm_per_s": 1.31, "Vzz_1e21_V_per_m2": -14.1, "asymmetry": 0.85, "Vzz_axis": "along b"}}, "mean_isomer_shift_mm_per_s": 2.16}, "structure": {"cell": {"a": 11.699, "b": 5.124, "c": 7.914, "beta": 132.8}, "sites": [["Sr", "2a", 0, 0, 0], ["Sr", "2a", 0.0944, 0, 0.5907], ["Ag", "2a", 0.3791, 0, 0.5582], ["Sn", "2a", 0.384, 0, 0.1888], ["Sn", "2a", 0.6944, 0, 0.9899], ["Sn", "2a", 0.7186, 0, 0.4055]], "relaxed_in": "r²SCAN", "starting_structure": "a calculated one from the Alexandria database"}, "ground_state": {"method": "r²SCAN", "program": "dft", "energy_above_hull_meV_per_atom": 64, "magnetic_order": "none"}, "notes_on_the_results": {"notes": ["By Löwdin's projections, Sn1's valence shell holds 1.42 s and 2.83 p electrons, of which the p orbital along the axis of Vzz holds 1.15 electrons, and the two across it 0.84 each on average; Sn2's valence shell holds 1.41 s and 2.81 p electrons, of which the p orbital along the axis of Vzz holds 1.05 electrons, and the two across it 0.88 each on average; Sn3's valence shell holds 1.42 s and 2.95 p electrons, of which the p orbital along the axis of Vzz holds 1.17 electrons, and the two across it 0.89 each on average. These counts move charge from anions to cations, so they compare only between sites with like neighbours, and to about 0.03 electron. In our tests such counts followed large changes of a gradient, but not always those of about 10%. In a few test crystals an s electron was worth about +3.6 mm/s of shift, and a p electron −0.4."]}, "run_times": {"this_property": ["r²SCAN single point with electric field gradients, 2 runs (6 atoms): 21 s (1,176 k-points) and 40 s (2,304 k-points) on 16 vCPUs (AMD EPYC).", "r²SCAN single point (6 atoms, 560 k-points): 44 s on 4 vCPUs (AMD EPYC).", "Together these used 19 vCPU-minutes."]}}